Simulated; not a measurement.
{"formula": "Fe3Zn13", "space_group": "Amm2", "property": "orbital make-up of the electronic states", "method": {"name": "r²SCAN, with Löwdin's projections of the states", "program": "our DFT code", "known_error": "In our tests on 61 crystals, our DFT code and VASP agreed within 0.05 eV on a centre and 1 point on a share nine times in ten, but another choice of orbitals often changes a share by 10 to 60% of itself, and typically moves a centre by 0.1 eV, or by 0.3 for an early metal's d and 0.7 for a metal's p."}, "notes": ["Our DFT code projects the states on free atoms' orbitals, made orthogonal by Löwdin's method, and our own script averages over energy, so counts and shares are approximate.", "A shell's centre is the mean energy of the middle 80% of its filled states, over all its element's atoms, and its marks are the means around their 10% and 90% points. Its count includes its share of the bonds, so a formally empty shell has one too.", "In our tests against measurement (in arXiv:1505.05245 and arXiv:2007.11150), r²SCAN put the d states of Zn and Cd 1.6 to 3.2 eV too high.", "Energies are from the Fermi level, and states are counted down to −12 eV, or −17 for Zn 3d. A shell may have gaps between its marks, so its centre is a mean and needn't be a level. Weight in a distant band can pull a mark far out, and the centre too.", "Densities of states are of both spins, and are converged to about 5%, except beside narrow peaks and in dips. Those at the Fermi level are averaged over about 0.1 eV, so beside a steep edge they take in its tail.", "The remaining notes are on the crystal's structure and ground state.", "r²SCAN puts the magnetic metals Cr, Fe and Co too low in energy beside many of their compounds, so one that has been made can seem unstable, most of all where that element is among its competing phases.", "r²SCAN can give a metal moments that are too large, or that the real one lacks, and can choose the wrong order."], "caution": "Some of these results are doubtful; see the notes after them.", "values": {"filled_shells": {"Fe 3d": {"electrons_per_atom": 6.9, "centre_eV": -2.66, "lower_mark_eV": -4.4, "upper_mark_eV": -0.7}, "Zn 3d": {"electrons_per_atom": 10.0, "centre_eV": -7.92, "lower_mark_eV": -8.6, "upper_mark_eV": -7.3}}, "states_at_the_fermi_level_per_eV_per_atom": 0.36, "mean_states_per_eV_per_atom_in_ranges_from_the_fermi_level": {"−1.5 to 0 eV": 0.43, "−0.3 to 0 eV": 0.34, "0 to 0.3 eV": 0.34, "0 to 1.5 eV": 0.37}, "shares_at_the_fermi_level_percent": {"Fe 3d": 44, "Zn 3d": 2, "the rest": 54}, "states_at_the_fermi_level_per_eV_per_atom_of_its_element": {"Fe 3d": 0.84, "Zn 3d": 0.008}}, "structure": {"cell": {"a": 5.35, "b": 8.666, "c": 9.304}, "sites": [["Fe", "2a", 0, 0, 0], ["Fe", "4c", 0.2383, 0, 0.2293], ["Zn", "2a", 0, 0, 0.4868], ["Zn", "2b", 0.5, 0, 0.4857], ["Zn", "2b", 0.5, 0, 0.9885], ["Zn", "4c", 0.2457, 0, 0.7448], ["Zn", "4d", 0, 0.2469, 0.3236], ["Zn", "4e", 0.5, 0.2411, 0.3184], ["Zn", "8f", 0.2474, 0.2452, 0.0731]], "relaxed_in": "r²SCAN", "starting_structure": "a calculated one from the Alexandria database"}, "ground_state": {"method": "r²SCAN", "program": "our DFT code", "energy_above_hull_meV_per_atom": 28, "magnetic_order": "antiferromagnetic", "kind_of_order_is_decided_in_this_method": false}, "notes_on_the_results": {"notes": ["Within 1.5 eV of the Fermi level the density of states, per eV and atom and averaged over about 0.1 eV, is highest (0.55) at the upper end of that range. Within 1.5 eV of the Fermi level it is lowest (0.30) at +0.40 eV.", "The rest of the states lies in shells that aren't named, such as most elements' outer s, or in no orbital, as between the atoms. At the Fermi level it is so large that the named shells are a poor description. Most metals' empty p shells aren't projected on, so their neighbours' counts and shares take in part of that weight.", "The remaining notes are on the crystal's structure and ground state.", "The magnetic order is undecided, since the lowest states are too close to rank with confidence."]}, "run_times": {"this_property": ["Our DFT code, r²SCAN single point with density of states (32 atoms, 112 k-points, 672-point k-mesh for the density of states, spin-polarised): 6.3 min on 16 vCPUs (AMD EPYC)."]}}